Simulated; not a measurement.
{"formula": "Rh4Pt5", "space_group": "I4/mmm", "property": "magnetic ground state among collinear orders", "method": {"name": "r²SCAN", "program": "dft", "known_error": "On metals with no moment on V to Ni or in an f shell in our tests, it told rightly whether a magnet has a net moment or is an antiferromagnet in 4 of 7, gave moments to 7 of 18 that have no magnetic order, and made weak magnets' moments several times too large. Its competing phases and elements may have used any of our builds. Put on one zero, their energies agreed within 0.13 meV per atom in nine of ten, but about one magnetic run in fifty ended in another state."}, "notes": ["The moments are spins alone, and a site's is that within a sphere whose radius is about 0.4 of its atom's shortest bond.", "A label such as Pt1 counts that element's sites, in the structure's order.", "The values with spin–orbit coupling rest on a further run, with no atom moved and the spins started along c. All the others leave it out.", "The polarisation is averaged over about 0.1 eV.", "The magnetic orders were compared without spin–orbit coupling, which is strong on Rh, and can change which is lowest.", "r²SCAN can give a metal moments that are too large, or that the real one lacks, and can choose the wrong order."], "caution": "Some of these results are doubtful; see the notes after them.", "structure": {"cell": {"a": 8.247, "c": 3.889}, "sites": [["Rh", "8h", 0.3336, 0.3336, 0], ["Pt", "2a", 0, 0, 0], ["Pt", "8i", 0.3299, 0, 0]], "relaxed_in": "r²SCAN", "starting_structure": "a calculated one from the Alexandria database"}, "values": {"magnetic_order": "ferromagnetic", "kind_of_order_is_decided_in_this_method": true, "net_moment_μB_per_formula_unit": 4.83, "magnetisation_T": 0.43, "site_moments_μB": {"Rh": 0.83, "Pt1": 0.35, "Pt2": 0.33}, "spin_polarisation_at_fermi_level_percent": 28, "with_spin_orbit": {"sizes_of_spin_moments_μB": {"Rh": 0.83, "Pt": 0.34}, "net_spin_moment_μB_per_formula_unit": 4.86}, "without_it_on_the_same_k_points": {"sizes_of_spin_moments_μB": {"Rh": 0.88, "Pt": 0.37}, "net_spin_moment_μB_per_formula_unit": 5.19}, "list_of_orders": [{"order": "parallel spins", "energy_meV_per_magnetic_atom": 0}, {"order": "no moments", "energy_meV_per_magnetic_atom": 13.5}]}, "ground_state": {"method": "r²SCAN", "program": "dft", "energy_above_hull_meV_per_atom": 5}, "notes_on_the_results": {"notes": ["By their coarse meshes of k-points, the list's energies can be several meV off.", "This is the lowest state found from 12 collinear starts. The list's distances and energies, per Rh, are from rougher runs with fewer k-points, on the structure relaxed from parallel spins. With the two compared states relaxed and with the full k-points, the best other state lies 9.2 meV per Rh higher."]}}